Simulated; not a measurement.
{"formula": "Li3Cr2TiSe6", "space_group": "C2/m", "property": "band gap", "method": {"name": "HSE06, without phonons or spin–orbit coupling", "program": "dft", "known_error": "In our tests on 44 magnetic insulators of 3d metals, HSE06 missed the measured gap, mostly an edge of absorption, by 0.7 eV on average, and was usually too wide."}, "notes": ["The least direct gap is taken within one spin.", "HSE06's band edges were sought on its k-mesh, at points where the ground state's bands lie at or near their edges, and where its own levels pointed to a narrower gap. So a place that symmetry doesn't fix is usually taken from those bands, and is only rough.", "HSE06 can open a false gap in a magnetic chalcogenide, pnictide or intermetallic compound of V, Cr, Fe, Co or Ni that is really a metal, or make a real gap far too wide: in one of our tests three times the measured one.", "Coordinates of k are in the reciprocal axes of the conventional cell.", "The remaining notes are on the crystal's structure and ground state.", "r²SCAN can choose the wrong magnetic order, or give one to a crystal that really has none."], "caution": "The crystal's structure or ground state is in some doubt; see the notes after the results.", "values": {"band_gap_eV": 1.46, "gap_type": "indirect", "valence_top_at": "Γ", "conduction_bottom_at": "near k = (0.29, 0.31, 0.16)", "least_direct_gap_eV": 1.56, "least_direct_gap_at": "near k = (0.28, 0.39, 0.18)"}, "structure": {"cell": {"a": 6.379, "b": 11.249, "c": 6.658, "beta": 108.73}, "sites": [["Li", "2a", 0, 0, 0], ["Li", "4g", 0, 0.3295, 0], ["Cr", "4h", 0, 0.1658, 0.5], ["Ti", "2d", 0, 0.5, 0.5], ["Se", "4i", 0.2384, 0, 0.7306], ["Se", "8j", 0.2434, 0.3285, 0.7269]], "relaxed_in": "r²SCAN", "starting_structure": "a calculated one from the Alexandria database"}, "ground_state": {"method": "r²SCAN", "program": "dft", "energy_above_hull_meV_per_atom": 30, "band_gap_eV": 0.38, "magnetic_order": "ferromagnetic", "kind_of_order_is_decided_in_this_method": false}, "notes_on_the_results": {"notes": ["Both edges belong to the majority spin.", "The remaining notes are on the crystal's structure and ground state.", "The magnetic order is undecided, since the lowest states are too close to rank with confidence.", "The gap depends on the order: in r²SCAN and on the same k-points, another state, with opposed spins and no net moment, has a gap that is 0.06 eV wider."]}, "run_times": {"this_property": ["HSE06 single point with band energies (12 atoms, 36 k-points, bands at 8 k-points, spin-polarised): 1.9 min on 16 vCPUs (Intel Xeon)."]}}